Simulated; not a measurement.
{"formula": "NaCa2PuTe4", "space_group": "P2/m", "property": "magnetic ground state among collinear orders", "method": {"name": "r²SCAN+rVV10", "program": "dft", "known_error": "On compounds of Ce, Yb and the actinides in our tests, it told rightly whether a magnet has a net moment or is an antiferromagnet in 29 of 41, and gave moments to 30 of 43 that have no magnetic order."}, "notes": ["The moments are spins alone, and a site's is that within a sphere whose radius is about 0.4 of its atom's shortest bond.", "A label such as Te2 counts that element's sites, in the structure's order.", "The values with spin–orbit coupling rest on a further run, with no atom moved and the spins started along c. All the others leave it out. A small change in an actinide's spin doesn't show that the coupling matters little.", "A partly filled 5f shell has several states in r²SCAN, and a calculation can end in one that is up to 0.1 eV per atom above the lowest, with another gap and another ranking of the magnetic orders.", "The moments on plutonium are the spins alone, without the orbital moment, which opposes the spin and is usually as large or larger. The real moments on plutonium, and their order, may be quite different, or they may vanish. With five 5f electrons plutonium's real moment is about 1 μB at most, and with six it is zero, so a larger spin here doesn't mean a larger real moment.", "With moments on an open 5f shell, the gap in r²SCAN+rVV10 was typically one to two thirds of HSE06's in our tests, both without spin–orbit coupling, which may narrow them."], "caution": "Some of these results are doubtful; see the notes after them.", "structure": {"cell": {"a": 7.727, "b": 4.521, "c": 7.742, "beta": 109.03}, "sites": [["Na", "1a", 0, 0, 0], ["Ca", "1e", 0.5, 0.5, 0], ["Ca", "1g", 0.5, 0, 0.5], ["Pu", "1f", 0, 0.5, 0.5], ["Te", "2m", 0.2474, 0, 0.7473], ["Te", "2n", 0.2518, 0.5, 0.2559]], "relaxed_in": "r²SCAN+rVV10", "starting_structure": "a calculated one from the Alexandria database"}, "values": {"magnetic_order": "antiferromagnetic", "kind_of_order_is_decided_in_this_method": true, "net_moment_μB_per_formula_unit": 0.0, "site_moments_μB": {"Pu": [4.97, -4.97], "Te2": [0.03, -0.03]}, "with_spin_orbit": {"sizes_of_spin_moments_μB": {"Pu": 4.79}}, "without_it_on_the_same_k_points": {"sizes_of_spin_moments_μB": {"Pu": 4.97}}, "list_of_orders": [{"order": "spins opposed in all of the Pu–Pu pairs at 4.52 Å, all at 7.73 Å and all at 7.74 Å", "energy_meV_per_magnetic_atom": -1.7}, {"order": "the ground state's order (spins opposed in all of the Pu–Pu pairs at 4.52 Å, all at 7.73 Å and none at 7.74 Å)", "energy_meV_per_magnetic_atom": -1.7}, {"order": "spins opposed in all of the Pu–Pu pairs at 4.52 Å, none at 7.73 Å and all at 7.74 Å", "energy_meV_per_magnetic_atom": -1.5}, {"order": "spins opposed in none of the Pu–Pu pairs at 4.52 Å, all at 7.73 Å and none at 7.74 Å", "energy_meV_per_magnetic_atom": -1.2}, {"order": "parallel spins", "energy_meV_per_magnetic_atom": 0}]}, "ground_state": {"method": "r²SCAN+rVV10", "program": "dft", "energy_above_hull_meV_per_atom": 26}, "notes_on_the_results": {"notes": ["By their coarse meshes of k-points, the list's energies can be several meV off.", "Spins are opposed in all of the Pu–Pu pairs at 4.52 Å. The spins form alternating (110) layers, 3.8 Å apart.", "This is the lowest state found from eight collinear starts. The list's distances and energies, per Pu, are from rougher runs with fewer k-points, on the structure relaxed from parallel spins. With the full k-points, and relaxed only where that promised a gain, this state lies 1.7 meV per Pu below parallel spins. Relaxing this order promised next to no gain, so its structure is the one to which the parallel start relaxed. The list leaves out further states, from −1.0 up."]}}